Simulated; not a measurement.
{"formula": "LiUN2", "space_group": "I4_1/amd", "property": "effective masses", "method": {"name": "r²SCAN without spin–orbit coupling or phonons, as the bare bands' conductivity masses, averaged over each edge's carriers at 300 K", "program": "The DFT code and BoltzTraP2 26.3.1", "known_error": "We have no test on magnets or on bands as narrow as its electrons', whose masses depend strongly on the functional, and whose real carriers often hop as small polarons."}, "notes": ["A carrier's mass is the harmonic mean over directions.", "The distance to the next band is the least at one k-point, among the states within 0.1 eV of the edge.", "The moments are held in their order, which a real crystal may have lost at 300 K. Another order, even of nearly the same energy, can halve or double a heavy mass.", "Values are capped at 50 mₑ. A heavier mass is only rough, and the interpolation's noise can make it far too light.", "In reality an actinide's 5f bands are much changed by spin–orbit coupling and by correlation, which are left out, so the figures for any edge that is made of them are only a rough guide.", "Coordinates of k are in the reciprocal axes of the conventional cell.", "The remaining notes are on the crystal's structure and ground state.", "A partly filled 5f shell has several states in r²SCAN, and a calculation can end in one that is up to 0.1 eV per atom above the lowest, with another gap and another ranking of the magnetic orders. In our tests against measurement, r²SCAN bound U₂N₃ too strongly, by 0.12 to 0.15 eV per atom, though it had UN's formation energy right.", "The ground state's moments on uranium are the spins alone, without the orbital moments that spin–orbit coupling brings. The real moments on uranium, and their order, may be quite different, or they may vanish.", "r²SCAN puts the filled 5f levels of uranium too high and the empty ones too low, so the real gap may be much wider than r²SCAN's.", "With spin–orbit coupling a gap in r²SCAN is usually too narrow, so it needn't be nearer the real one than the gap without.", "r²SCAN can choose the wrong magnetic order, or give one to a crystal that really has none."], "caution": "Some of these results are doubtful; see the notes after them.", "structure": {"origin_choice": 2, "cell": {"a": 4.39, "c": 11.083}, "sites": [["Li", "4a", 0, 0.75, 0.125], ["U", "4b", 0, 0.25, 0.375], ["N", "8e", 0, 0.25, 0.167]], "relaxed_in": "r²SCAN", "starting_structure": "a measured one from the Crystallography Open Database"}, "values": {"electron_mass_mₑ": 5.9, "electron_masses_by_direction_mₑ": {"in the ab plane": 6.2, "along c": 5.5}, "electron_density_of_states_mass_mₑ": 11, "effective_density_of_conduction_states_at_300_K_per_cm3": 8.7e+20, "conduction_bottom_at": "near k = (0.11, 0.11, 0)", "distance_to_the_next_conduction_band_of_its_spin_eV": 0.0, "hole_mass_mₑ": 1.6, "hole_masses_by_direction_mₑ": {"in the ab plane": 1.0, "along c": "over 50"}, "hole_density_of_states_mass_mₑ": 3.8, "effective_density_of_valence_states_at_300_K_per_cm3": 1.9e+20, "valence_top_at": "zone-boundary point k = (0.5, 0.5, 0)", "distance_to_the_next_valence_band_of_its_spin_eV": 1.9}, "ground_state": {"method": "r²SCAN", "program": "dft", "energy_above_hull_meV_per_atom": 0, "magnetic_order": "antiferromagnetic"}, "notes_on_the_results": {"notes": ["Spin–orbit coupling, which is left out, takes much of r²SCAN's gap, so the real masses may be far from these, and even several times lighter.", "Holes, whose edge lies at the zone-boundary point k = (0.5, 0.5, 0): 1.04 mₑ in the ab plane and 3200 along c, with a harmonic mean of 1.56. Their density-of-states mass, with all bands and valleys, is 3.82 mₑ. At the edge's own wavevector, the next band of its spin lies 2.00 eV lower. Among the states within 0.1 eV of the edge, that vertical distance falls to about 1.90 eV.", "The gap of these bands, 0.56 eV, is well under HSE06's, 2.20, so their edges may be other states than the real ones, or have other shapes."]}, "run_times": {"this_property": ["r²SCAN single point with band energies, 3 runs (8 atoms, 400 k-points, spin-polarised): from 52 s (bands at 1 k-point) to 66 s (bands at 60 k-points) on 4 vCPUs (AMD EPYC), summing to 2.9 min.", "r²SCAN single point with band energies, 4 runs (8 atoms, 400 k-points, spin-polarised): from 24 s (bands at 211 k-points) to 31 s (bands at 320 k-points) on 16 vCPUs (AMD EPYC), summing to 1.9 min.", "BoltzTraP2, band interpolation and Boltzmann transport (8 atoms, 10 bands, 536 irreducible k-points): 29 s on 4 vCPUs (AMD EPYC).", "Together these used 43 vCPU-minutes."]}}